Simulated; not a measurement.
{"material": "Pt₂Si on BAs(001)", "family": "semiconductors under one contact", "design": {"semiconductor": "BAs", "face": "(001)", "contact": "Pt2Si"}, "name": "Pt₂Si on BAs(001)", "semiconductor": "BAs", "semiconductor_face": "(001)", "contact": "Pt2Si", "contact_structure": "ThH₂ type", "contact_space_group": "I4/mmm", "spin": "none, so any magnetic order is left out", "terminating_element": null, "segregated_element": null, "method": "Periodic cells of alternating semiconductor and contact, each with two interfaces and its own orientation of the contact, which takes the strain. The learned potential PET-MAD chose each cell's endings and arrangement. Our DFT code then relaxed all but the semiconductor's middle in r²SCAN (PAW, 480 eV). A barrier joins r²SCAN's Fermi level to the bulk's HSE06 band edges through the electrostatic potential in that middle, with spin–orbit coupling in the valence edge. It and the interface energy are means of the cell's two interfaces. The interface energy is against the bulk semiconductor and the strained contact, whose strain energy is the learned potential's, at the chemical potentials given, which are in the middle of any range that is left free, and against the pure element for any added atoms. That with no reservoir has each cell at the potentials that favour it least, of those that the two crystals allow. A relaxation has settled once its forces are under 0.12 eV/Å and the next step promises under 0.03 eV, or once they are under 0.35 eV/Å and two steps have gained under 0.03 eV.", "check_against_measurements": {"summary": "The calculated electron barriers were compared with 84 published values, for cleanly laid metals and a few silicides on 16 semiconductors, and their difference between two semiconductors under one contact was 0.42 eV off (root mean square), or 0.38 eV without two partly finished cases. Diamond, SiC, GaN and ZnO were then set aside, as their barriers had been 0.6 to 1.2 eV off in separate checks of changing the contact, and on the other eleven it was 0.30 eV off, against 0.58 eV for predicting none, with barriers that were 0.16 eV too low on average, and nearly 0.4 eV on ZnS, ZnTe and CdTe. The difference between two contacts on one III–V crystal was worse than predicting none, and so was that between two nitrides or other such compounds on Si or Ge. On Ge, counting a later comparison, six of the seven contacts that were calculated under 0.35 eV measure 0.49 to 0.60. The ordered alloys, InAs, GaSb, AlSb, AlP, BP, BAs, BeTe, CdSe, the polar faces of CdS, compound contacts on any of these but Si and Ge, hole barriers, interface energies and the effect of changing the face are unchecked.", "properties": {"electron barrier": {"bar": "missed, with an error in a change of 0.42 eV, against a bar of 0.40 and 1.50 for predicting no change, once two partly finished cases are counted", "least_change_taken_as_resolved": "0.45 eV"}}, "failed": {"a barrier's change between two contacts on one III–V crystal": "an error in a change of 0.22 eV, against a bar of 0.40 and 0.17 for predicting no change", "a barrier's change between two nitrides or other such compounds on Si or Ge": "an error in a change of 0.36 eV, against a bar of 0.40 and 0.26 for predicting no change"}}, "notes": ["arsenic's chemical potential is against its layers as r²SCAN relaxed them, which lie much further apart than in grey arsenic", "every interface is clean and at 0 K; the search lets the outer 3 to 4 Å of each crystal mix, which for a reactive metal can take up most or all of the contact, as that may be only 11 Å thick", "the search is short and can miss the lowest arrangement, and the barriers have no image lowering or band bending", "the k-mesh is shifted to leave out the zone's centre, so states at a band's very edge aren't sampled; a negative barrier means that the Fermi level lies in the band, and its size is rough", "VASP supplied the band edges' small steps from the k-mesh to the true extrema, and the spin–orbit shift"], "caution": "Some of these results are doubtful; see the notes after them.", "electron_barrier_eV": 1.31, "hole_barrier_eV": 0.45, "hse06_band_gap_eV": 1.76, "interface_energy_J_per_m2": 0.82, "interface_energy_with_no_reservoir_J_per_m2": 0.92, "values_are": "means over the cells", "cells_without_a_result": 0, "barrier_standard_error_eV": 0.08, "barrier_standard_error_is": "from the 0.14 eV by which such a contact's cells usually scatter", "chemical_potentials_against_the_elements_eV": {"B": -0.1, "As": -0.1, "Pt": -0.58, "Si": -1.16}, "cells": [{"contact_face": "(101)", "contact_strains_percent": [0.9, -3.3], "area_angstrom2": 68.7, "formula": "As60B54Pt40Si20", "electron_barrier_eV": 1.31, "hole_barrier_eV": 0.45, "interface_energy_J_per_m2": 0.79, "k_mesh": [4, 4, 1], "largest_force_eV_per_angstrom": 0.054, "relaxation_settled": true, "thickest_mixed_layer_angstrom": 0.0, "contact_atoms": 60, "contact_atoms_over_3.6_angstrom_from_the_semiconductors": 41, "structure_from_the_learned_potential": {"lattice_angstrom": [[-6.769, 0.0, 0.0], [-3.384, -10.154, 0.0], [4.012, 4.416, 37.45]], "species": ["Pt", "Pt", "Pt", "Pt", "Pt", "Si", "Si", "Si", "Si", "Si", "Pt", "Pt", "Pt", "Pt", "Pt", "As", "As", "As", "As", "As", "As", "B", "B", "B", "B", "B", "B", "As", "As", "As", "As", "As", "As", "B", "B", "B", "B", "B", "B", "As", "As", "As", "As", "As", "As", "B", "B", "B", "B", "B", "B", "As", "As", "As", "As", "As", "As", "B", "B", "B", "B", "B", "B", "As", "As", "As", "As", "As", "As", "B", "B", "B", "B", "B", "B", "As", "As", "As", "As", "As", "As", "B", "B", "B", "B", "B", "B", "As", "As", "As", "As", "As", "As", "B", "B", "B", "B", "B", "B", "As", "As", "As", "As", "As", "As", "B", "B", "B", "B", "B", "B", "As", "As", "As", "As", "As", "As", "B", "B", "B", "B", "B", "B", "As", "As", "As", "As", "As", "As", "Pt", "Pt", "Pt", "Pt", "Pt", "Si", "Si", "Si", "Si", "Si", "Pt", "Pt", "Pt", "Pt", "Pt", "Pt", "Pt", "Pt", "Pt", "Pt", "Si", "Si", "Si", "Si", "Si", "Pt", "Pt", "Pt", "Pt", "Pt", "Pt", "Pt", "Pt", "Pt", "Pt", "Si", "Si", "Si", "Si", "Si", "Pt", "Pt", "Pt", "Pt", "Pt"], "cartesian_positions_angstrom": [[-7.336, -8.46, -15.169], [-4.076, -6.444, -15.096], [-0.691, -0.32, -15.097], [-3.988, -2.462, -15.041], [-7.369, -4.301, -15.041], [-6.276, -6.422, -14.259], [-2.892, -0.342, -14.26], [-6.256, -2.372, -14.155], [-2.869, -4.387, -14.155], [-2.904, -8.458, -14.133], [-8.524, -6.455, -13.687], [-5.14, -0.31, -13.682], [-5.134, -8.463, -13.231], [-5.104, -4.508, -13.184], [-1.72, -2.265, -13.184], [-5.078, -6.577, -11.532], [-1.697, -0.19, -11.531], [-8.459, -6.194, -11.321], [-5.076, -0.572, -11.319], [-1.675, -3.65, -11.165], [-5.06, -3.116, -11.166], [-3.408, -6.658, -10.252], [-3.357, -0.109, -10.25], [-6.739, -6.656, -10.251], [-6.794, -0.107, -10.251], [-3.37, -3.385, -10.021], [-6.755, -3.38, -10.022], [-3.374, -8.458, -9.143], [-6.779, -8.458, -9.144], [-6.724, -5.084, -8.896], [-3.34, -1.681, -8.896], [-3.424, -5.087, -8.896], [-6.81, -1.678, -8.896], [-5.078, -8.459, -7.893], [-8.46, -8.459, -7.883], [-8.459, -5.088, -7.748], [-5.075, -1.677, -7.748], [-5.076, -5.085, -7.691], [-1.692, -1.68, -7.691], [-8.461, -6.798, -6.605], [-8.461, -10.119, -6.605], [-5.074, -6.807, -6.59], [-5.075, -10.11, -6.59], [-1.692, -3.391, -6.544], [-5.076, -3.373, -6.544], [-6.771, -6.794, -5.395], [-6.769, -3.385, -5.359], [-3.381, -6.792, -5.393], [-3.384, -3.382, -5.36], [-3.387, 0.027, -5.395], [-6.766, 0.025, -5.393], [-6.768, -5.089, -4.191], [-6.769, -1.679, -4.191], [-3.385, -5.087, -4.191], [-3.383, -1.677, -4.191], [-6.771, -8.46, -4.181], [-3.381, -8.46, -4.181], [-5.077, -8.461, -2.992], [-5.077, -5.077, -2.992], [-8.461, -8.461, -2.992], [-8.461, -5.077, -2.992], [-1.692, -1.692, -2.992], [-5.077, -1.692, -2.992], [-5.077, -6.769, -1.795], [-5.077, -3.384, -1.795], [-8.461, -6.769, -1.795], [-1.692, -3.384, -1.795], [-5.077, -10.154, -1.795], [-8.461, -10.154, -1.795], [-6.769, 0.0, -0.598], [-3.384, -6.769, -0.598], [-3.384, 0.0, -0.598], [-6.769, -6.769, -0.598], [-6.769, -3.384, -0.598], [-3.384, -3.384, -0.598], [-3.384, -8.461, 0.598], [-3.384, -5.077, 0.598], [-6.769, -8.461, 0.598], [-6.769, -5.077, 0.598], [-6.769, -1.692, 0.598], [-3.384, -1.692, 0.598], [-5.077, -1.692, 1.795], [-8.461, -8.461, 1.795], [-1.692, -1.692, 1.795], [-5.077, -8.461, 1.795], [-5.077, -5.077, 1.795], [-8.461, -5.077, 1.795], [-5.077, 0.0, 2.992], [-8.461, -6.769, 2.992], [-1.692, 0.0, 2.992], [-5.077, -6.769, 2.992], [-5.077, -3.384, 2.992], [-1.692, -3.384, 2.992], [-3.38, -3.389, 4.192], [-3.381, -0.002, 4.194], [-6.775, -3.393, 4.181], [-6.774, -0.004, 4.181], [-3.385, -6.763, 4.181], [-6.768, -6.767, 4.191], [-3.373, -1.699, 5.392], [-6.761, -8.457, 5.389], [-6.804, -1.704, 5.367], [-3.391, -8.453, 5.362], [-3.369, -5.08, 5.395], [-6.765, -5.076, 5.394], [-5.111, -1.705, 6.506], [-8.48, -8.415, 6.55], [-5.064, -5.115, 6.582], [-5.057, -8.497, 6.584], [-1.678, -5.04, 6.609], [-1.689, -1.703, 6.642], [-8.522, -10.149, 7.64], [-5.086, -3.382, 7.711], [-5.033, -6.842, 7.794], [-8.435, -6.712, 7.801], [-1.699, -0.004, 7.845], [-1.687, -3.38, 7.896], [-3.517, -0.003, 8.834], [-6.718, -6.82, 8.979], [-3.468, -3.353, 8.984], [-10.1, -10.152, 9.007], [-6.69, -3.422, 9.024], [-3.343, -6.736, 9.023], [-7.188, -8.584, 10.123], [-3.821, -1.568, 10.126], [-6.346, -1.717, 10.16], [-2.959, -8.428, 10.16], [-6.348, -5.19, 10.176], [-3.806, -4.989, 10.184], [-6.758, -10.137, 12.23], [-3.374, -4.116, 12.492], [-6.799, -6.007, 12.504], [-6.796, -1.996, 12.527], [-3.422, -8.149, 12.524], [-5.684, -8.102, 13.12], [-2.285, -2.014, 13.131], [-2.288, -6.114, 13.172], [-9.029, -10.144, 13.178], [-5.645, -4.02, 13.211], [-4.479, -1.996, 14.065], [-7.877, -8.118, 14.065], [-4.602, -10.142, 14.094], [-4.544, -6.125, 14.123], [-7.929, -4.006, 14.133], [-2.248, -6.083, 15.718], [-5.648, -8.12, 15.741], [-9.023, -10.136, 15.686], [-2.263, -2.004, 15.75], [-5.625, -4.044, 15.714], [-7.911, -8.11, 16.545], [-4.527, -10.136, 16.547], [-4.525, -2.008, 16.547], [-7.903, -4.045, 16.554], [-4.519, -6.081, 16.558], [-6.791, -6.082, 17.4], [-3.401, -8.119, 17.402], [-6.8, -10.134, 17.412], [-6.783, -2.007, 17.394], [-3.41, -4.046, 17.405], [-7.9, -8.113, 19.049], [-4.514, -10.132, 19.047], [-4.529, -2.004, 19.046], [-7.9, -4.043, 19.03], [-4.526, -6.084, 19.043], [-6.779, -10.112, 19.913], [-6.789, -2.018, 19.894], [-3.41, -4.043, 19.87], [-6.789, -6.067, 19.894], [-3.395, -8.129, 19.911], [-5.656, -8.081, 20.749], [-9.042, -10.161, 20.754], [-2.297, -1.984, 20.694], [-5.683, -4.044, 20.746], [-2.297, -6.106, 20.694]]}, "structure_relaxed_in_r2scan": {"lattice_angstrom": [[-6.769, 0.0, 0.0], [-3.384, -10.154, 0.0], [4.064, 4.427, 37.461]], "species": ["Pt", "Pt", "Pt", "Pt", "Pt", "Si", "Si", "Si", "Si", "Si", "Pt", "Pt", "Pt", "Pt", "Pt", "As", "As", "As", "As", "As", "As", "B", "B", "B", "B", "B", "B", "As", "As", "As", "As", "As", "As", "B", "B", "B", "B", "B", "B", "As", "As", "As", "As", "As", "As", "B", "B", "B", "B", "B", "B", "As", "As", "As", "As", "As", "As", "B", "B", "B", "B", "B", "B", "As", "As", "As", "As", "As", "As", "B", "B", "B", "B", "B", "B", "As", "As", "As", "As", "As", "As", "B", "B", "B", "B", "B", "B", "As", "As", "As", "As", "As", "As", "B", "B", "B", "B", "B", "B", "As", "As", "As", "As", "As", "As", "B", "B", "B", "B", "B", "B", "As", "As", "As", "As", "As", "As", "B", "B", "B", "B", "B", "B", "As", "As", "As", "As", "As", "As", "Pt", "Pt", "Pt", "Pt", "Pt", "Si", "Si", "Si", "Si", "Si", "Pt", "Pt", "Pt", "Pt", "Pt", "Pt", "Pt", "Pt", "Pt", "Pt", "Si", "Si", "Si", "Si", "Si", "Pt", "Pt", "Pt", "Pt", "Pt", "Pt", "Pt", "Pt", "Pt", "Pt", "Si", "Si", "Si", "Si", "Si", "Pt", "Pt", "Pt", "Pt", "Pt"], "cartesian_positions_angstrom": [[-7.34, -8.461, -15.185], [-4.06, -6.429, -15.11], [-0.667, -0.327, -15.116], [-3.975, -2.431, -15.078], [-7.357, -4.33, -15.073], [-6.261, -6.427, -14.272], [-2.867, -0.333, -14.268], [-6.238, -2.388, -14.166], [-2.845, -4.37, -14.161], [-2.91, -8.46, -14.137], [-8.508, -6.463, -13.676], [-5.12, -0.301, -13.675], [-5.121, -8.453, -13.263], [-5.067, -4.485, -13.24], [-1.691, -2.264, -13.23], [-5.087, -6.584, -11.529], [-1.703, -0.183, -11.529], [-8.465, -6.233, -11.308], [-5.082, -0.541, -11.31], [-1.683, -3.655, -11.19], [-5.066, -3.116, -11.189], [-3.416, -6.67, -10.254], [-3.356, -0.093, -10.248], [-6.738, -6.675, -10.247], [-6.802, -0.097, -10.255], [-3.374, -3.383, -10.046], [-6.761, -3.387, -10.047], [-3.382, -8.461, -9.128], [-6.777, -8.462, -9.122], [-6.727, -5.082, -8.904], [-3.343, -1.687, -8.905], [-3.432, -5.079, -8.907], [-6.816, -1.69, -8.909], [-5.078, -8.461, -7.881], [-8.463, -8.46, -7.875], [-8.463, -5.088, -7.758], [-5.079, -1.68, -7.758], [-5.078, -5.079, -7.698], [-1.693, -1.689, -7.699], [-8.463, -6.794, -6.607], [-8.463, -10.127, -6.608], [-5.077, -6.802, -6.593], [-5.077, -10.12, -6.593], [-1.695, -3.397, -6.549], [-5.079, -3.371, -6.549], [-6.772, -6.791, -5.396], [-6.771, -3.384, -5.363], [-3.383, -6.791, -5.395], [-3.386, -3.384, -5.363], [-3.388, 0.023, -5.396], [-6.767, 0.022, -5.395], [-6.768, -5.088, -4.192], [-6.771, -1.682, -4.191], [-3.386, -5.087, -4.191], [-3.384, -1.681, -4.192], [-6.772, -8.461, -4.184], [-3.382, -8.461, -4.184], [-5.077, -8.461, -2.992], [-5.077, -5.077, -2.992], [-8.461, -8.461, -2.992], [-8.461, -5.077, -2.992], [-1.692, -1.692, -2.992], [-5.077, -1.692, -2.992], [-5.077, -6.769, -1.795], [-5.077, -3.384, -1.795], [-8.461, -6.769, -1.795], [-1.692, -3.384, -1.795], [-5.077, -10.154, -1.795], [-8.461, -10.154, -1.795], [-6.769, 0.0, -0.598], [-3.384, -6.769, -0.598], [-3.384, 0.0, -0.598], [-6.769, -6.769, -0.598], [-6.769, -3.384, -0.598], [-3.384, -3.384, -0.598], [-3.384, -8.461, 0.598], [-3.384, -5.077, 0.598], [-6.769, -8.461, 0.598], [-6.769, -5.077, 0.598], [-6.769, -1.692, 0.598], [-3.384, -1.692, 0.598], [-5.077, -1.692, 1.795], [-8.461, -8.461, 1.795], [-1.692, -1.692, 1.795], [-5.077, -8.461, 1.795], [-5.077, -5.077, 1.795], [-8.461, -5.077, 1.795], [-5.077, 0.0, 2.992], [-8.461, -6.769, 2.992], [-1.692, 0.0, 2.992], [-5.077, -6.769, 2.992], [-5.077, -3.384, 2.992], [-1.692, -3.384, 2.992], [-3.382, -3.384, 4.194], [-3.382, 0.001, 4.197], [-6.775, -3.391, 4.183], [-6.775, -0.001, 4.182], [-3.387, -6.762, 4.183], [-6.769, -6.767, 4.194], [-3.38, -1.697, 5.397], [-6.767, -8.455, 5.395], [-6.805, -1.702, 5.366], [-3.393, -8.452, 5.363], [-3.374, -5.077, 5.397], [-6.766, -5.074, 5.397], [-5.119, -1.701, 6.513], [-8.488, -8.414, 6.554], [-5.067, -5.111, 6.589], [-5.058, -8.493, 6.585], [-1.682, -5.037, 6.61], [-1.691, -1.699, 6.637], [-8.524, -10.145, 7.647], [-5.094, -3.382, 7.721], [-5.04, -6.836, 7.795], [-8.442, -6.712, 7.799], [-1.705, -0.003, 7.838], [-1.696, -3.377, 7.885], [-3.515, 0.003, 8.842], [-6.73, -6.816, 8.987], [-3.47, -3.345, 8.994], [-10.108, -10.15, 9.009], [-6.707, -3.423, 9.033], [-3.353, -6.728, 9.036], [-7.169, -8.569, 10.12], [-3.812, -1.574, 10.12], [-6.35, -1.712, 10.158], [-2.957, -8.427, 10.159], [-6.368, -5.186, 10.186], [-3.804, -4.984, 10.195], [-6.788, -10.14, 12.219], [-3.406, -4.119, 12.513], [-6.805, -6.022, 12.521], [-6.813, -2.011, 12.531], [-3.436, -8.147, 12.53], [-5.709, -8.114, 13.101], [-2.318, -2.019, 13.092], [-2.294, -6.11, 13.172], [-9.043, -10.153, 13.174], [-5.662, -4.031, 13.226], [-4.492, -2.01, 14.092], [-7.888, -8.12, 14.084], [-4.616, -10.15, 14.095], [-4.544, -6.154, 14.144], [-7.942, -3.991, 14.142], [-2.243, -6.085, 15.731], [-5.65, -8.128, 15.762], [-9.029, -10.142, 15.698], [-2.264, -2.003, 15.762], [-5.635, -4.058, 15.731], [-7.903, -8.117, 16.546], [-4.521, -10.14, 16.547], [-4.517, -2.015, 16.551], [-7.9, -4.054, 16.56], [-4.51, -6.086, 16.564], [-6.774, -6.088, 17.418], [-3.383, -8.118, 17.408], [-6.788, -10.145, 17.42], [-6.774, -2.018, 17.4], [-3.394, -4.052, 17.398], [-7.867, -8.112, 19.057], [-4.478, -10.127, 19.045], [-4.498, -2.011, 19.045], [-7.874, -4.041, 19.048], [-4.488, -6.07, 19.051], [-6.737, -10.117, 19.908], [-6.748, -2.012, 19.889], [-3.378, -4.039, 19.865], [-6.741, -6.067, 19.893], [-3.356, -8.124, 19.902], [-5.603, -8.085, 20.731], [-8.99, -10.149, 20.737], [-2.242, -1.985, 20.684], [-5.634, -4.03, 20.746], [-2.24, -6.098, 20.689]]}}, {"contact_face": "(101)", "contact_strains_percent": [3.0, -5.3], "area_angstrom2": 68.7, "formula": "As60B54Pt40Si20", "electron_barrier_eV": 1.31, "hole_barrier_eV": 0.45, "interface_energy_J_per_m2": 0.74, "k_mesh": [4, 4, 1], "largest_force_eV_per_angstrom": 0.049, "relaxation_settled": true, "thickest_mixed_layer_angstrom": 0.0, "contact_atoms": 60, "contact_atoms_over_3.6_angstrom_from_the_semiconductors": 41, "structure_from_the_learned_potential": {"lattice_angstrom": [[-6.769, 0.0, 0.0], [-3.384, -10.154, 0.0], [2.741, -2.418, 37.451]], "species": ["Pt", "Pt", "Pt", "Pt", "Pt", "Si", "Si", "Si", "Si", "Si", "Pt", "Pt", "Pt", "Pt", "Pt", "As", "As", "As", "As", "As", "As", "B", "B", "B", "B", "B", "B", "As", "As", "As", "As", "As", "As", "B", "B", "B", "B", "B", "B", "As", "As", "As", "As", "As", "As", "B", "B", "B", "B", "B", "B", "As", "As", "As", "As", "As", "As", "B", "B", "B", "B", "B", "B", "As", "As", "As", "As", "As", "As", "B", "B", "B", "B", "B", "B", "As", "As", "As", "As", "As", "As", "B", "B", "B", "B", "B", "B", "As", "As", "As", "As", "As", "As", "B", "B", "B", "B", "B", "B", "As", "As", "As", "As", "As", "As", "B", "B", "B", "B", "B", "B", "As", "As", "As", "As", "As", "As", "B", "B", "B", "B", "B", "B", "As", "As", "As", "As", "As", "As", "Pt", "Pt", "Pt", "Pt", "Pt", "Si", "Si", "Si", "Si", "Si", "Pt", "Pt", "Pt", "Pt", "Pt", "Pt", "Pt", "Pt", "Pt", "Pt", "Si", "Si", "Si", "Si", "Si", "Pt", "Pt", "Pt", "Pt", "Pt", "Pt", "Pt", "Pt", "Pt", "Pt", "Si", "Si", "Si", "Si", "Si", "Pt", "Pt", "Pt", "Pt", "Pt"], "cartesian_positions_angstrom": [[-2.809, -1.689, -15.168], [-9.456, -9.828, -15.095], [-6.072, -3.706, -15.096], [-2.774, -5.845, -15.042], [-6.162, -7.686, -15.042], [-3.87, -3.724, -14.258], [-7.255, -9.806, -14.258], [-7.276, -5.757, -14.155], [-3.892, -7.77, -14.153], [-7.242, -1.688, -14.133], [-5.006, -9.838, -13.686], [-1.623, -3.694, -13.682], [-5.016, -1.695, -13.233], [-5.043, -5.651, -13.188], [-8.429, -7.893, -13.186], [-8.454, -9.964, -11.532], [-5.071, -3.575, -11.53], [-1.693, -3.955, -11.319], [-5.075, -9.579, -11.32], [-8.475, -6.5, -11.167], [-5.091, -7.034, -11.165], [-6.797, -10.042, -10.252], [-6.745, -3.492, -10.25], [-3.414, -3.492, -10.251], [-3.358, -10.041, -10.25], [-3.397, -6.769, -10.022], [-6.783, -6.765, -10.022], [-6.777, -1.689, -9.144], [-3.372, -1.689, -9.141], [-3.341, -8.47, -8.897], [-3.427, -5.064, -8.897], [-6.811, -8.47, -8.898], [-6.726, -5.064, -8.897], [-5.076, -1.69, -7.892], [-1.69, -1.69, -7.883], [-1.693, -5.062, -7.748], [-5.077, -8.472, -7.749], [-8.461, -8.469, -7.691], [-5.077, -5.064, -7.691], [-1.692, -3.35, -6.605], [-1.692, -0.029, -6.605], [-5.075, -0.038, -6.59], [-5.076, -3.342, -6.59], [-8.46, -6.758, -6.544], [-5.076, -6.776, -6.544], [-6.768, -6.767, -5.359], [-6.772, -3.358, -5.395], [-3.384, -6.769, -5.36], [-3.382, -3.359, -5.394], [-3.382, -0.024, -5.393], [-6.771, -0.024, -5.395], [-6.768, -5.062, -4.191], [-6.771, -1.691, -4.181], [-3.385, -5.064, -4.191], [-3.382, -1.691, -4.181], [-6.769, -8.472, -4.191], [-3.383, -8.473, -4.191], [-5.077, -8.461, -2.992], [-5.077, -5.077, -2.992], [-8.461, -8.461, -2.992], [-8.461, -5.077, -2.992], [-1.692, -1.692, -2.992], [-5.077, -1.692, -2.992], [-5.077, -6.769, -1.795], [-5.077, -3.384, -1.795], [-8.461, -6.769, -1.795], [-1.692, -3.384, -1.795], [-5.077, -10.154, -1.795], [-8.461, -10.154, -1.795], [-6.769, 0.0, -0.598], [-3.384, -6.769, -0.598], [-3.384, 0.0, -0.598], [-6.769, -6.769, -0.598], [-6.769, -3.384, -0.598], [-3.384, -3.384, -0.598], [-3.384, -8.461, 0.598], [-3.384, -5.077, 0.598], [-6.769, -8.461, 0.598], [-6.769, -5.077, 0.598], [-6.769, -1.692, 0.598], [-3.384, -1.692, 0.598], [-5.077, -1.692, 1.795], [-8.461, -8.461, 1.795], [-1.692, -1.692, 1.795], [-5.077, -8.461, 1.795], [-5.077, -5.077, 1.795], [-8.461, -5.077, 1.795], [-5.077, 0.0, 2.992], [-8.461, -6.769, 2.992], [-1.692, 0.0, 2.992], [-5.077, -6.769, 2.992], [-5.077, -3.384, 2.992], [-1.692, -3.384, 2.992], [-3.385, -3.394, 4.181], [-3.38, -0.0, 4.182], [-6.771, -3.389, 4.191], [-6.774, -0.002, 4.194], [-3.391, -6.768, 4.192], [-6.764, -6.764, 4.181], [-3.377, -1.703, 5.362], [-6.734, -8.452, 5.366], [-6.778, -1.7, 5.389], [-3.396, -8.457, 5.392], [-3.401, -5.076, 5.395], [-6.775, -5.081, 5.394], [-8.428, -8.454, 6.505], [-5.059, -1.744, 6.55], [-1.707, -5.044, 6.582], [-1.714, -1.662, 6.585], [-5.094, -5.118, 6.609], [-5.082, -8.456, 6.642], [-5.019, -0.009, 7.64], [-8.455, -6.777, 7.71], [-1.739, -3.316, 7.796], [-5.107, -3.444, 7.801], [-5.073, -10.152, 7.847], [-5.086, -6.775, 7.895], [-6.64, -0.004, 8.834], [-3.305, -6.806, 8.981], [-6.824, -3.342, 8.982], [-3.442, -0.008, 9.008], [-3.433, -3.422, 9.024], [-6.853, -6.739, 9.024], [-6.355, -1.575, 10.124], [-2.954, -8.588, 10.124], [-3.814, -1.731, 10.162], [-7.199, -8.443, 10.162], [-2.969, -5.169, 10.183], [-7.195, -4.969, 10.18], [-0.028, -0.036, 12.231], [-3.409, -6.056, 12.488], [-6.749, -4.168, 12.51], [-3.357, -2.024, 12.526], [-6.755, -8.177, 12.531], [-1.091, -2.068, 13.118], [-4.495, -8.155, 13.133], [-4.489, -4.058, 13.173], [-4.52, -0.028, 13.18], [-7.903, -6.152, 13.213], [-9.069, -8.179, 14.067], [-5.667, -2.056, 14.068], [-2.176, -0.031, 14.094], [-2.233, -4.05, 14.125], [-5.618, -6.169, 14.134], [-1.127, -2.055, 15.742], [-4.524, -0.039, 15.688], [-4.518, -8.172, 15.749], [-7.92, -6.134, 15.718], [-4.532, -4.096, 15.714], [-5.635, -2.064, 16.547], [-2.25, -0.036, 16.548], [-9.021, -8.165, 16.548], [-5.642, -6.132, 16.56], [-2.258, -4.096, 16.555], [0.023, -0.036, 17.412], [-6.764, -8.173, 17.404], [-3.371, -6.134, 17.403], [-6.751, -4.1, 17.404], [-3.375, -2.061, 17.394], [-5.633, -2.063, 19.046], [-2.264, -0.037, 19.048], [-9.033, -8.171, 19.051], [-5.636, -6.142, 19.044], [-2.261, -4.101, 19.031], [-3.372, -2.078, 19.895], [0.003, -0.018, 19.914], [-6.768, -8.189, 19.912], [-3.373, -6.125, 19.896], [-6.75, -4.102, 19.871], [-4.504, -0.069, 20.755], [-4.507, -8.141, 20.75], [-7.865, -6.167, 20.696], [-4.478, -4.104, 20.748], [-1.096, -2.043, 20.696]]}, "structure_relaxed_in_r2scan": {"lattice_angstrom": [[-6.769, 0.0, 0.0], [-3.384, -10.154, 0.0], [2.691, -2.419, 37.459]], "species": ["Pt", "Pt", "Pt", "Pt", "Pt", "Si", "Si", "Si", "Si", "Si", "Pt", "Pt", "Pt", "Pt", "Pt", "As", "As", "As", "As", "As", "As", "B", "B", "B", "B", "B", "B", "As", "As", "As", "As", "As", "As", "B", "B", "B", "B", "B", "B", "As", "As", "As", "As", "As", "As", "B", "B", "B", "B", "B", "B", "As", "As", "As", "As", "As", "As", "B", "B", "B", "B", "B", "B", "As", "As", "As", "As", "As", "As", "B", "B", "B", "B", "B", "B", "As", "As", "As", "As", "As", "As", "B", "B", "B", "B", "B", "B", "As", "As", "As", "As", "As", "As", "B", "B", "B", "B", "B", "B", "As", "As", "As", "As", "As", "As", "B", "B", "B", "B", "B", "B", "As", "As", "As", "As", "As", "As", "B", "B", "B", "B", "B", "B", "As", "As", "As", "As", "As", "As", "Pt", "Pt", "Pt", "Pt", "Pt", "Si", "Si", "Si", "Si", "Si", "Pt", "Pt", "Pt", "Pt", "Pt", "Pt", "Pt", "Pt", "Pt", "Pt", "Si", "Si", "Si", "Si", "Si", "Pt", "Pt", "Pt", "Pt", "Pt", "Pt", "Pt", "Pt", "Pt", "Pt", "Si", "Si", "Si", "Si", "Si", "Pt", "Pt", "Pt", "Pt", "Pt"], "cartesian_positions_angstrom": [[-2.814, -1.689, -15.18], [-9.48, -9.826, -15.113], [-6.089, -3.714, -15.114], [-2.79, -5.824, -15.073], [-6.17, -7.712, -15.072], [-3.889, -3.723, -14.269], [-7.278, -9.806, -14.269], [-7.296, -5.775, -14.16], [-3.91, -7.763, -14.161], [-7.237, -1.693, -14.138], [-5.026, -9.85, -13.676], [-1.64, -3.688, -13.677], [-5.028, -1.697, -13.26], [-5.073, -5.661, -13.233], [-8.458, -7.883, -13.233], [-8.447, -9.971, -11.53], [-5.065, -3.572, -11.526], [-1.689, -3.922, -11.308], [-5.071, -9.614, -11.309], [-8.471, -6.497, -11.189], [-5.087, -7.04, -11.189], [-6.796, -10.057, -10.248], [-6.737, -3.481, -10.254], [-3.414, -3.475, -10.247], [-3.35, -10.052, -10.255], [-3.394, -6.766, -10.045], [-6.779, -6.769, -10.046], [-6.771, -1.691, -9.13], [-3.376, -1.69, -9.123], [-3.336, -8.462, -8.908], [-3.426, -5.07, -8.905], [-6.81, -8.465, -8.905], [-6.721, -5.073, -8.908], [-5.075, -1.691, -7.882], [-1.689, -1.69, -7.875], [-1.69, -5.063, -7.758], [-5.074, -8.472, -7.758], [-8.459, -8.463, -7.698], [-5.075, -5.072, -7.698], [-1.69, -3.357, -6.608], [-1.69, -0.025, -6.608], [-5.076, -0.032, -6.593], [-5.076, -3.35, -6.593], [-8.458, -6.754, -6.549], [-5.074, -6.781, -6.55], [-6.767, -6.768, -5.363], [-6.77, -3.362, -5.395], [-3.382, -6.768, -5.363], [-3.381, -3.361, -5.396], [-3.381, -0.022, -5.396], [-6.771, -0.021, -5.395], [-6.767, -5.066, -4.191], [-6.772, -1.691, -4.184], [-3.385, -5.065, -4.192], [-3.381, -1.691, -4.184], [-6.77, -8.472, -4.192], [-3.383, -8.471, -4.191], [-5.077, -8.461, -2.992], [-5.077, -5.077, -2.992], [-8.461, -8.461, -2.992], [-8.461, -5.077, -2.992], [-1.692, -1.692, -2.992], [-5.077, -1.692, -2.992], [-5.077, -6.769, -1.795], [-5.077, -3.384, -1.795], [-8.461, -6.769, -1.795], [-1.692, -3.384, -1.795], [-5.077, -10.154, -1.795], [-8.461, -10.154, -1.795], [-6.769, 0.0, -0.598], [-3.384, -6.769, -0.598], [-3.384, 0.0, -0.598], [-6.769, -6.769, -0.598], [-6.769, -3.384, -0.598], [-3.384, -3.384, -0.598], [-3.384, -8.461, 0.598], [-3.384, -5.077, 0.598], [-6.769, -8.461, 0.598], [-6.769, -5.077, 0.598], [-6.769, -1.692, 0.598], [-3.384, -1.692, 0.598], [-5.077, -1.692, 1.795], [-8.461, -8.461, 1.795], [-1.692, -1.692, 1.795], [-5.077, -8.461, 1.795], [-5.077, -5.077, 1.795], [-8.461, -5.077, 1.795], [-5.077, 0.0, 2.992], [-8.461, -6.769, 2.992], [-1.692, 0.0, 2.992], [-5.077, -6.769, 2.992], [-5.077, -3.384, 2.992], [-1.692, -3.384, 2.992], [-3.382, -3.394, 4.183], [-3.379, -0.001, 4.182], [-6.77, -3.388, 4.194], [-6.772, -0.002, 4.197], [-3.388, -6.771, 4.194], [-6.764, -6.765, 4.183], [-3.377, -1.704, 5.363], [-6.734, -8.454, 5.366], [-6.772, -1.7, 5.394], [-3.39, -8.459, 5.397], [-3.396, -5.08, 5.398], [-6.773, -5.082, 5.396], [-8.42, -8.456, 6.514], [-5.051, -1.742, 6.555], [-1.702, -5.047, 6.59], [-1.712, -1.663, 6.585], [-5.088, -5.12, 6.61], [-5.08, -8.458, 6.637], [-5.016, -0.012, 7.649], [-8.445, -6.778, 7.723], [-1.731, -3.321, 7.794], [-5.098, -3.445, 7.798], [-5.066, -10.154, 7.839], [-5.076, -6.781, 7.886], [-6.641, -0.007, 8.846], [-3.303, -6.813, 8.994], [-6.81, -3.342, 8.986], [-3.432, -0.01, 9.011], [-3.418, -3.43, 9.033], [-6.832, -6.736, 9.036], [-6.369, -1.592, 10.12], [-2.961, -8.585, 10.121], [-3.814, -1.733, 10.158], [-7.189, -8.447, 10.163], [-2.971, -5.174, 10.193], [-7.176, -4.973, 10.185], [0.024, -0.021, 12.231], [-3.374, -6.044, 12.51], [-6.736, -4.15, 12.518], [-3.336, -2.023, 12.526], [-6.734, -8.16, 12.541], [-1.064, -2.063, 13.085], [-4.46, -8.145, 13.09], [-4.482, -4.056, 13.176], [-4.497, -0.019, 13.182], [-7.886, -6.134, 13.222], [-9.058, -8.156, 14.089], [-5.658, -2.047, 14.081], [-2.152, -0.026, 14.093], [-2.229, -4.016, 14.147], [-5.604, -6.177, 14.142], [-1.124, -2.044, 15.764], [-4.515, -0.029, 15.695], [-4.516, -8.171, 15.762], [-7.914, -6.118, 15.73], [-4.534, -4.085, 15.731], [-5.64, -2.052, 16.544], [-2.258, -0.03, 16.547], [-9.032, -8.163, 16.551], [-5.645, -6.124, 16.559], [-2.269, -4.087, 16.563], [0.008, -0.033, 17.422], [-6.779, -8.156, 17.404], [-3.382, -6.125, 17.405], [-6.771, -4.092, 17.403], [-3.388, -2.048, 17.403], [-5.668, -2.077, 19.048], [-2.296, -0.029, 19.052], [-9.067, -8.168, 19.053], [-5.671, -6.139, 19.044], [-2.29, -4.095, 19.049], [-3.414, -2.076, 19.89], [-0.035, -0.019, 19.904], [-6.81, -8.186, 19.908], [-3.415, -6.126, 19.887], [-6.79, -4.103, 19.869], [-4.556, -0.063, 20.733], [-4.557, -8.146, 20.737], [-7.919, -6.162, 20.685], [-4.533, -4.11, 20.742], [-1.149, -2.042, 20.692]]}}, {"contact_face": "(101)", "contact_strains_percent": [5.9, -4.0], "area_angstrom2": 57.3, "formula": "As45B40Pt33Si16", "electron_barrier_eV": 1.32, "hole_barrier_eV": 0.44, "interface_energy_J_per_m2": 0.94, "rough_electron_barriers_at_the_semiconductors_upper_and_lower_faces_from_the_field_in_its_middle_eV": [1.22, 1.42], "k_mesh": [4, 4, 1], "largest_force_eV_per_angstrom": 0.05, "relaxation_settled": true, "thickest_mixed_layer_angstrom": 0.0, "contact_atoms": 49, "contact_atoms_over_3.6_angstrom_from_the_semiconductors": 36, "structure_from_the_learned_potential": {"lattice_angstrom": [[3.384, 6.769, 0.0], [-6.769, 3.384, 0.0], [-3.451, -0.902, 34.913]], "species": ["Pt", "Pt", "Pt", "Pt", "Pt", "Pt", "Pt", "Pt", "Si", "Si", "Si", "Si", "Pt", "Pt", "Pt", "Pt", "As", "As", "As", "As", "As", "B", "B", "B", "B", "B", "As", "As", "As", "As", "As", "B", "B", "B", "B", "B", "As", "As", "As", "As", "As", "B", "B", "B", "B", "B", "As", "As", "As", "As", "As", "B", "B", "B", "B", "B", "As", "As", "As", "As", "As", "B", "B", "B", "B", "B", "As", "As", "As", "As", "As", "B", "B", "B", "B", "B", "As", "As", "As", "As", "As", "B", "B", "B", "B", "B", "As", "As", "As", "As", "As", "B", "B", "B", "B", "B", "As", "As", "As", "As", "As", "Pt", "Pt", "Pt", "Pt", "Pt", "Si", "Si", "Si", "Si", "Pt", "Pt", "Pt", "Pt", "Pt", "Pt", "Pt", "Pt", "Si", "Si", "Si", "Si", "Pt", "Pt", "Pt", "Pt", "Pt", "Pt", "Pt", "Pt", "Si", "Si", "Si", "Si"], "cartesian_positions_angstrom": [[-2.176, 8.66, -14.379], [1.246, 2.729, -14.344], [-2.164, 4.377, -14.276], [1.229, 6.936, -14.249], [-1.176, 6.678, -12.749], [2.426, 4.925, -12.693], [-0.92, 2.318, -12.674], [-4.513, 4.179, -12.672], [-2.127, 8.751, -11.939], [1.317, 2.837, -11.882], [-2.249, 4.331, -11.836], [1.19, 6.823, -11.765], [-3.258, 2.084, -11.344], [0.03, 4.742, -11.329], [-3.291, 6.328, -10.798], [0.009, 0.301, -10.79], [-3.369, 8.439, -9.18], [-3.369, 2.255, -8.953], [-0.008, 4.505, -8.942], [0.004, 1.948, -8.856], [-3.404, 4.816, -8.841], [-1.713, 8.519, -7.888], [1.717, 5.025, -7.888], [-1.676, 5.007, -7.748], [-1.708, 1.768, -7.744], [-5.092, 5.08, -7.672], [1.66, 6.752, -6.68], [-1.655, 6.79, -6.677], [-5.018, 6.797, -6.563], [-5.129, 3.358, -6.563], [-1.69, 3.385, -6.475], [0.002, 6.769, -5.452], [-3.438, 3.381, -5.321], [-3.318, 6.779, -5.41], [-6.836, 3.375, -5.411], [0.052, 3.394, -5.322], [-3.39, 1.68, -4.193], [-3.379, 5.091, -4.182], [-3.384, 8.463, -4.204], [-0.003, 1.683, -4.183], [0.007, 5.093, -4.192], [1.692, 5.077, -2.992], [-1.692, 1.692, -2.992], [-1.692, 5.077, -2.992], [-1.692, 8.461, -2.992], [-5.077, 5.077, -2.992], [1.692, 6.769, -1.795], [-1.692, 3.384, -1.795], [-1.692, 6.769, -1.795], [-5.077, 3.384, -1.795], [1.692, 3.384, -1.795], [-3.384, 6.769, -0.598], [-6.769, 3.384, -0.598], [0.0, 3.384, -0.598], [0.0, 6.769, -0.598], [-3.384, 3.384, -0.598], [-3.384, 8.461, 0.598], [0.0, 1.692, 0.598], [0.0, 5.077, 0.598], [-3.384, 1.692, 0.598], [-3.384, 5.077, 0.598], [-1.692, 5.077, 1.795], [-1.692, 8.461, 1.795], [-5.077, 5.077, 1.795], [1.692, 5.077, 1.795], [-1.692, 1.692, 1.795], [-1.692, 6.769, 2.992], [-5.077, 3.384, 2.992], [-5.077, 6.769, 2.992], [1.692, 6.769, 2.992], [-1.692, 3.384, 2.992], [-0.003, 3.378, 4.189], [-0.001, 6.765, 4.198], [-3.381, 3.385, 4.189], [-3.388, 6.767, 4.18], [-3.388, 10.15, 4.176], [-0.006, 5.073, 5.396], [-3.378, 1.69, 5.39], [-3.38, 5.071, 5.382], [-3.391, 8.46, 5.362], [-0.002, 1.692, 5.374], [-1.709, 8.448, 6.558], [-5.081, 5.074, 6.558], [1.7, 5.084, 6.57], [-1.679, 1.691, 6.587], [-1.702, 5.061, 6.594], [-5.111, 3.372, 7.733], [-5.055, 6.772, 7.744], [-1.72, 6.769, 7.774], [1.726, 6.772, 7.793], [-1.69, 3.368, 7.806], [-0.004, 6.788, 8.914], [-3.464, 3.344, 8.922], [0.066, 3.388, 8.959], [-3.411, 6.766, 8.988], [-6.728, 3.369, 9.017], [0.054, 5.126, 10.093], [-3.465, 5.023, 10.095], [-0.108, 8.436, 10.136], [0.105, 1.71, 10.18], [-3.413, 8.439, 10.256], [-1.693, 4.772, 11.663], [-1.721, 2.062, 11.692], [1.608, 5.477, 11.939], [-1.7, 7.926, 12.001], [-4.977, 5.05, 12.02], [1.018, 3.658, 13.28], [-5.632, 3.097, 13.281], [-2.834, 5.86, 13.335], [0.829, 7.614, 13.392], [-3.318, 3.4, 13.791], [-0.331, 5.681, 13.899], [-0.176, 1.666, 13.953], [-3.56, 7.934, 14.092], [-2.362, 1.532, 15.648], [1.01, 4.043, 15.681], [-2.424, 5.767, 15.676], [-5.677, 3.25, 15.684], [-3.465, 7.793, 16.561], [-3.414, 3.587, 16.441], [-0.096, 6.129, 16.403], [-0.081, 1.9, 16.446], [-1.155, 8.146, 17.317], [-1.181, 3.917, 17.312], [2.21, 6.449, 17.295], [-4.585, 5.564, 17.319], [-3.384, 7.888, 18.978], [-3.434, 3.66, 18.95], [-0.073, 6.192, 18.903], [-0.026, 1.937, 18.931], [-4.504, 5.704, 19.746], [-1.104, 8.224, 19.782], [-1.148, 4.007, 19.747], [2.239, 6.545, 19.749]]}, "structure_relaxed_in_r2scan": {"lattice_angstrom": [[3.384, 6.769, 0.0], [-6.769, 3.384, 0.0], [-3.379, -0.866, 34.925]], "species": ["Pt", "Pt", "Pt", "Pt", "Pt", "Pt", "Pt", "Pt", "Si", "Si", "Si", "Si", "Pt", "Pt", "Pt", "Pt", "As", "As", "As", "As", "As", "B", "B", "B", "B", "B", "As", "As", "As", "As", "As", "B", "B", "B", "B", "B", "As", "As", "As", "As", "As", "B", "B", "B", "B", "B", "As", "As", "As", "As", "As", "B", "B", "B", "B", "B", "As", "As", "As", "As", "As", "B", "B", "B", "B", "B", "As", "As", "As", "As", "As", "B", "B", "B", "B", "B", "As", "As", "As", "As", "As", "B", "B", "B", "B", "B", "As", "As", "As", "As", "As", "B", "B", "B", "B", "B", "As", "As", "As", "As", "As", "Pt", "Pt", "Pt", "Pt", "Pt", "Si", "Si", "Si", "Si", "Pt", "Pt", "Pt", "Pt", "Pt", "Pt", "Pt", "Pt", "Si", "Si", "Si", "Si", "Pt", "Pt", "Pt", "Pt", "Pt", "Pt", "Pt", "Pt", "Si", "Si", "Si", "Si"], "cartesian_positions_angstrom": [[-2.178, 8.634, -14.381], [1.224, 2.693, -14.357], [-2.179, 4.325, -14.293], [1.197, 6.896, -14.253], [-1.174, 6.659, -12.746], [2.424, 4.906, -12.693], [-0.931, 2.316, -12.674], [-4.519, 4.147, -12.676], [-2.148, 8.722, -11.904], [1.331, 2.816, -11.869], [-2.257, 4.33, -11.851], [1.237, 6.819, -11.756], [-3.269, 2.054, -11.326], [0.034, 4.728, -11.32], [-3.284, 6.329, -10.822], [0.042, 0.324, -10.795], [-3.368, 8.448, -9.14], [-3.381, 2.202, -8.933], [-0.004, 4.544, -8.921], [-0.0, 1.958, -8.856], [-3.4, 4.821, -8.851], [-1.72, 8.527, -7.858], [1.721, 5.023, -7.87], [-1.679, 5.005, -7.752], [-1.711, 1.774, -7.748], [-5.09, 5.082, -7.692], [1.658, 6.761, -6.668], [-1.658, 6.783, -6.664], [-5.016, 6.782, -6.552], [-5.128, 3.382, -6.546], [-1.694, 3.389, -6.472], [0.001, 6.771, -5.421], [-3.415, 3.383, -5.346], [-3.334, 6.776, -5.392], [-6.819, 3.383, -5.396], [0.032, 3.394, -5.352], [-3.388, 1.681, -4.188], [-3.382, 5.085, -4.182], [-3.384, 8.464, -4.193], [-0.002, 1.689, -4.185], [0.004, 5.092, -4.189], [1.692, 5.077, -2.992], [-1.692, 1.692, -2.992], [-1.692, 5.077, -2.992], [-1.692, 8.461, -2.992], [-5.077, 5.077, -2.992], [1.692, 6.769, -1.795], [-1.692, 3.384, -1.795], [-1.692, 6.769, -1.795], [-5.077, 3.384, -1.795], [1.692, 3.384, -1.795], [-3.384, 6.769, -0.598], [-6.769, 3.384, -0.598], [0.0, 3.384, -0.598], [0.0, 6.769, -0.598], [-3.384, 3.384, -0.598], [-3.384, 8.461, 0.598], [0.0, 1.692, 0.598], [0.0, 5.077, 0.598], [-3.384, 1.692, 0.598], [-3.384, 5.077, 0.598], [-1.692, 5.077, 1.795], [-1.692, 8.461, 1.795], [-5.077, 5.077, 1.795], [1.692, 5.077, 1.795], [-1.692, 1.692, 1.795], [-1.692, 6.769, 2.992], [-5.077, 3.384, 2.992], [-5.077, 6.769, 2.992], [1.692, 6.769, 2.992], [-1.692, 3.384, 2.992], [-0.004, 3.391, 4.185], [-0.003, 6.77, 4.19], [-3.385, 3.38, 4.188], [-3.389, 6.764, 4.182], [-3.388, 10.155, 4.181], [-0.012, 5.082, 5.389], [-3.39, 1.69, 5.39], [-3.394, 5.07, 5.381], [-3.401, 8.458, 5.366], [-0.012, 1.698, 5.371], [-1.723, 8.455, 6.555], [-5.098, 5.081, 6.557], [1.686, 5.086, 6.575], [-1.688, 1.688, 6.588], [-1.708, 5.068, 6.588], [-5.131, 3.381, 7.731], [-5.09, 6.776, 7.752], [-1.72, 6.774, 7.765], [1.704, 6.768, 7.798], [-1.701, 3.369, 7.796], [-0.018, 6.789, 8.945], [-3.474, 3.352, 8.903], [0.024, 3.381, 8.995], [-3.419, 6.786, 8.97], [-6.751, 3.376, 9.037], [0.004, 5.119, 10.128], [-3.474, 5.035, 10.036], [-0.106, 8.465, 10.115], [0.04, 1.706, 10.242], [-3.385, 8.436, 10.243], [-1.785, 4.814, 11.658], [-1.812, 2.04, 11.777], [1.613, 5.372, 11.916], [-1.656, 8.048, 11.976], [-4.946, 5.072, 11.984], [1.136, 3.597, 13.352], [-5.508, 3.147, 13.321], [-2.744, 5.939, 13.39], [0.933, 7.427, 13.438], [-3.241, 3.461, 13.869], [-0.32, 5.537, 13.895], [-0.162, 1.646, 13.953], [-3.493, 7.984, 14.109], [-2.307, 1.537, 15.662], [1.102, 4.074, 15.742], [-2.343, 5.767, 15.724], [-5.63, 3.274, 15.714], [-3.38, 7.808, 16.567], [-3.369, 3.587, 16.443], [-0.032, 6.139, 16.427], [-0.014, 1.892, 16.459], [-1.091, 8.164, 17.325], [-1.116, 3.893, 17.325], [2.254, 6.446, 17.316], [-4.511, 5.569, 17.326], [-3.315, 7.925, 18.982], [-3.354, 3.692, 18.958], [-0.017, 6.188, 18.916], [0.042, 1.935, 18.941], [-4.456, 5.726, 19.76], [-1.04, 8.213, 19.797], [-1.072, 3.995, 19.781], [2.286, 6.562, 19.774]]}}], "notes_on_the_results": {"notes": ["in cells 1, 2 and 3 the two interfaces together are rich in the semiconductor's anions, as the search could choose among a face's endings and add atoms; a real contact with fewer to draw on could have another barrier", "the search could add or remove atoms at the chemical potentials given, as if from a reservoir, and the interface energy includes what that gained; had the two crystals been their only source, with pure elements left over, the same cells would give 0.92 J/m², or less if those elements reacted in turn", "the learned potential has this contact's own cell up to 4% from r²SCAN's, so its choice of cells, and the strain energy that the interface energy rests on, are less sure"]}, "run_times": ["structure search with the learned potential PET-MAD, 6 runs (134 to 174 atoms): 786 to 1,047 s each on 16 vCPUs (AMD EPYC).", "r²SCAN relaxation in our DFT code, 3 runs (134 to 174 atoms): 163 to 248 s each on 16 vCPUs (AMD EPYC).", "r²SCAN single point in our DFT code (174 atoms): 2,370 s on 16 vCPUs (Intel Xeon).", "r²SCAN single point in our DFT code, 2 runs (134 to 174 atoms): 129 to 387 s each on 16 vCPUs (AMD EPYC, Intel Xeon)."]}